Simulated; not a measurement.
{"formula": "MoGe2", "space_group": "I4/mmm", "property": "orbital make-up of the electronic states", "method": {"name": "r²SCAN, with Löwdin's projections of the states", "program": "our DFT code", "known_error": "In our tests on 61 crystals, our DFT code and VASP agreed within 0.05 eV on a centre and 1 point on a share nine times in ten, but another choice of orbitals often changes a share by 10 to 60% of itself, and typically moves a centre by 0.1 eV, or by 0.3 for an early metal's d and 0.7 for a metal's p."}, "notes": ["Our DFT code projects the states on free atoms' orbitals, made orthogonal by Löwdin's method, and our own script averages over energy, so counts and shares are approximate.", "A shell's centre is the mean energy of the middle 80% of its filled states, over all its element's atoms, and its marks are the means around their 10% and 90% points. Its count includes its share of the bonds, so a formally empty shell has one too.", "Energies are from the Fermi level, and states are counted down to −17 eV. A shell may have gaps between its marks, so its centre is a mean and needn't be a level. Weight in a distant band can pull a mark far out, and the centre too.", "Densities of states are of both spins, and are converged to about 5%, except beside narrow peaks and in dips. Those at the Fermi level are averaged over about 0.1 eV, so beside a steep edge they take in its tail.", "The rest of the states lies in shells that aren't named, such as most elements' outer s, or in no orbital, as between the atoms. Most metals' empty p shells aren't projected on, so their neighbours' counts and shares take in part of that weight.", "The remaining notes are on the crystal's structure and ground state.", "A real form can lie above another if it is made at high pressure or temperature. DFT can also misrank two forms, as r²SCAN puts rutile above anatase, and hcp Co above bcc."], "structure": {"cell": {"a": 3.319, "c": 8.192}, "sites": [["Mo", "2a", 0, 0, 0], ["Ge", "4e", 0, 0, 0.3383]], "relaxed_in": "r²SCAN", "starting_structure": "a calculated one from the Materials Project"}, "values": {"filled_shells": {"Mo 4d": {"electrons_per_atom": 5.5, "centre_eV": -2.64, "lower_mark_eV": -7.0, "upper_mark_eV": -0.8}, "Ge 4s": {"electrons_per_atom": 1.3, "centre_eV": -9.02, "lower_mark_eV": -12.4, "upper_mark_eV": -3.4}, "Ge 4p": {"electrons_per_atom": 2.6, "centre_eV": -4.39, "lower_mark_eV": -10.0, "upper_mark_eV": -1.7}}, "states_at_the_fermi_level_per_eV_per_atom": 0.12, "mean_states_per_eV_per_atom_in_ranges_from_the_fermi_level": {"−1.5 to 0 eV": 0.33, "−0.3 to 0 eV": 0.16, "0 to 0.3 eV": 0.18, "0 to 1.5 eV": 0.35}, "shares_at_the_fermi_level_percent": {"Mo 4d": 68, "Ge 4p": 23, "Ge 4s": 7, "the rest": 2}, "states_at_the_fermi_level_per_eV_per_atom_of_its_element": {"Mo 4d": 0.24, "Ge 4s": 0.013, "Ge 4p": 0.04}}, "ground_state": {"method": "r²SCAN", "program": "our DFT code", "energy_above_hull_meV_per_atom": 47, "magnetic_order": "none"}, "notes_on_the_results": {"notes": ["Within 1.5 eV of the Fermi level the density of states, per eV and atom and averaged over about 0.1 eV, is highest (0.69) at the upper end of that range. Within 1.5 eV of the Fermi level it is lowest (0.098) at −0.05 eV.", "The remaining notes are on the crystal's structure and ground state.", "The crystal lies 47 meV per atom above another structure of this formula, a measured one (COD 1528384) in space group Pnma."]}, "run_times": {"this_property": ["Our DFT code, r²SCAN single point with density of states (3 atoms, 12×12×12 k-mesh, 21×21×21 k-mesh for the density of states): 15 s on 4 vCPUs (AMD EPYC)."]}}